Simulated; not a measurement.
{"formula": "Ba2CuIrO6", "space_group": "I4/mmm", "property": "Bader charges", "method": {"name": "r²SCAN+U (U = 3 eV on Cu), with Bader's analysis of the density", "program": "our DFT code", "known_error": "In our tests on over 100 crystals, our DFT code's and VASP's mean charges of an element differed by 0.01 e in the median, and by about 0.3 e at most, in perchlorates, where our DFT code's match a calculation with all the electrons."}, "notes": ["A Bader charge is not an oxidation state: in a salt it's usually smaller, and in an alloy it also counts how the atoms share the space.", "Our own script averages the atoms' charges, and gives any maximum of the density on a bond between two like atoms of a non-metal or metalloid to those atoms.", "The values leave out spin–orbit coupling.", "The remaining notes are on the crystal's structure and ground state.", "The magnetic orders were compared without spin–orbit coupling, which is strong on Ir, and can change which is lowest.", "r²SCAN+U can choose the wrong magnetic order, or give one to a crystal that really has none.", "Where Cu is beyond divalent, the gap and the moments can be false: r²SCAN with a U gave both to LaCuO₃, whose films are paramagnetic metals (Wang et al., arXiv:2504.07369, 2025)."], "caution": "The crystal's structure or ground state is in some doubt; see the notes after the results.", "structure": {"cell": {"a": 5.565, "c": 8.586}, "sites": [["Ba", "4d", 0, 0.5, 0.25], ["Cu", "2a", 0, 0, 0], ["Ir", "2b", 0, 0, 0.5], ["O", "4e", 0, 0, 0.2759], ["O", "8h", 0.2528, 0.2528, 0]], "relaxed_in": "r²SCAN+U (U = 3 eV on Cu)", "starting_structure": "a calculated one from the Alexandria database"}, "values": {"mean_charges_e": {"Ba": 1.61, "Cu": 1.31, "Ir": 2.21, "O": -1.12}, "mean_basin_volumes_Å3": {"Ba": 21.1, "Cu": 8.9, "Ir": 10.3, "O": 11.9}}, "ground_state": {"method": "r²SCAN+U", "program": "our DFT code", "energy_above_hull_meV_per_atom": 10, "magnetic_order": "antiferromagnetic"}, "notes_on_the_results": {"notes": ["The remaining notes are on the crystal's structure and ground state.", "The crystal has moments on Ir, which has no U, and in our tests on such compounds the gap in r²SCAN+U was typically a third of HSE06's."]}, "run_times": {"this_property": ["Our DFT code, r²SCAN+U single point with Bader charges (20 atoms, 500 k-points, spin-polarised): 3.2 min on 16 vCPUs (Intel Xeon)."]}}